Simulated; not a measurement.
{"formula": "Sr2Pd6InSb", "space_group": "C2/m", "property": "orbital make-up of the electronic states", "method": {"name": "r²SCAN, with Löwdin's projections of the states", "program": "our DFT code", "known_error": "In our tests on 61 crystals, our DFT code and VASP agreed within 0.05 eV on a centre and 1 point on a share nine times in ten, but another choice of orbitals often changes a share by 10 to 60% of itself, and typically moves a centre by 0.1 eV, or by 0.3 for an early metal's d and 0.7 for a metal's p."}, "notes": ["Our DFT code projects the states on free atoms' orbitals, made orthogonal by Löwdin's method, and our own script averages over energy, so counts and shares are approximate.", "A shell's centre is the mean energy of the middle 80% of its filled states, over all its element's atoms, and its marks are the means around their 10% and 90% points. Its count includes its share of the bonds, so a formally empty shell has one too.", "Energies are from the Fermi level, and states are counted down to −12 eV, or −17 for In 5s, In 5p, Sb 5s and Sb 5p. A shell may have gaps between its marks, so its centre is a mean and needn't be a level. Weight in a distant band can pull a mark far out, and the centre too.", "Densities of states are of both spins, and are converged to about 5%, except beside narrow peaks and in dips. Those at the Fermi level are averaged over about 0.1 eV, so beside a steep edge they take in its tail.", "The rest of the states lies in shells that aren't named, such as most elements' outer s, or in no orbital, as between the atoms. Most metals' empty p shells aren't projected on, so their neighbours' counts and shares take in part of that weight.", "The empty d shell of Sr is projected on for the shares, and not for the counts.", "The d shell of Sr is wide enough to take in part of the neighbours' states, so its weight at the Fermi level can be too high.", "These states are calculated without spin–orbit coupling, which would split In 5p and Sb 5p."], "structure": {"cell": {"a": 12.593, "b": 5.603, "c": 9.08, "beta": 134.86}, "sites": [["Sr", "4i", 0.4657, 0, 0.2145], ["Pd", "4i", 0.1558, 0, 0.404], ["Pd", "8j", 0.2453, 0.2539, 0.7366], ["In", "2a", 0, 0, 0], ["Sb", "2c", 0, 0, 0.5]], "relaxed_in": "r²SCAN", "starting_structure": "a calculated one from the Alexandria database"}, "values": {"filled_shells": {"Pd 4d": {"electrons_per_atom": 9.5, "centre_eV": -2.69, "lower_mark_eV": -4.2, "upper_mark_eV": -1.4}, "In 5s": {"electrons_per_atom": 1.3, "centre_eV": -6.0, "lower_mark_eV": -7.0, "upper_mark_eV": -2.1}, "In 5p": {"electrons_per_atom": 2.3, "centre_eV": -2.43, "lower_mark_eV": -4.6, "upper_mark_eV": -0.5}, "Sb 5s": {"electrons_per_atom": 1.6, "centre_eV": -10.2, "lower_mark_eV": -10.6, "upper_mark_eV": -4.6}, "Sb 5p": {"electrons_per_atom": 3.6, "centre_eV": -3.54, "lower_mark_eV": -5.6, "upper_mark_eV": -0.5}}, "states_at_the_fermi_level_per_eV_per_atom": 0.46, "mean_states_per_eV_per_atom_in_ranges_from_the_fermi_level": {"−1.5 to 0 eV": 0.64, "−0.3 to 0 eV": 0.43, "0 to 0.3 eV": 0.4, "0 to 1.5 eV": 0.38}, "shares_at_the_fermi_level_percent": {"Pd 4d": 42, "Sb 5p": 19, "In 5p": 13, "Sr 4d": 9, "Sb 5s": 1, "the rest": 16}, "states_at_the_fermi_level_per_eV_per_atom_of_its_element": {"Sr 4d": 0.2, "Pd 4d": 0.32, "In 5s": 0.021, "In 5p": 0.57, "Sb 5s": 0.041, "Sb 5p": 0.88}}, "ground_state": {"method": "r²SCAN", "program": "our DFT code", "energy_above_hull_meV_per_atom": 104, "magnetic_order": "none"}, "notes_on_the_results": {"notes": ["Within 1.5 eV of the Fermi level the density of states, per eV and atom and averaged over about 0.1 eV, is highest (1.21) at the lower end of that range. Within 1.5 eV of the Fermi level it is lowest (0.29) at −0.35 eV."]}, "run_times": {"this_property": ["Our DFT code, r²SCAN single point with density of states, 2 runs (10 atoms, 8×8×8 k-mesh, 14×14×14 k-mesh for the density of states): 58 s to 1.9 min each on 16 vCPUs.", "Of these, the runs added for the analysis of the shells (methods run: r²SCAN) used 15 vCPU-minutes.", "Of these, the runs added for the analysis of the Fermi level (methods run: r²SCAN) used 31 vCPU-minutes.", "A calculation may also rest on runs that weren't added for it."]}}